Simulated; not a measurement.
{"formula": "EuOs2P2", "space_group": "I4/mmm", "property": "Bader charges", "method": {"name": "r²SCAN, with Bader's analysis of the density", "program": "our DFT code", "known_error": "In our tests on over 100 crystals, our DFT code's and VASP's mean charges of an element differed by 0.01 e in the median, and by about 0.3 e at most, in perchlorates, where our DFT code's match a calculation with all the electrons."}, "notes": ["A Bader charge is not an oxidation state: in a salt it's usually smaller, and in an alloy it also counts how the atoms share the space.", "Our own script averages the atoms' charges, and gives any maximum of the density on a bond between two like atoms of a non-metal or metalloid to those atoms.", "Electrons between the atoms, as in an electride, count as an atom's unless the density has a maximum there.", "The values leave out spin–orbit coupling.", "The remaining notes are on the crystal's structure and ground state.", "A real form can lie above another if it is made at high pressure or temperature. DFT can also misrank two forms, as r²SCAN puts rutile above anatase, and hcp Co above bcc.", "r²SCAN puts Eu's filled 4f levels too high, which narrows the gap of a compound of divalent Eu or closes it, and its volume can be 5% too small.", "r²SCAN can choose the wrong magnetic order in a metal."], "caution": "The crystal's structure or ground state is in some doubt; see the notes after the results.", "structure": {"cell": {"a": 4.055, "c": 10.739}, "sites": [["Eu", "2a", 0, 0, 0], ["Os", "4d", 0, 0.5, 0.25], ["P", "4e", 0, 0, 0.3562]], "relaxed_in": "r²SCAN", "starting_structure": "a calculated one from the Materials Project"}, "values": {"mean_charges_e": {"Eu": 1.42, "Os": -0.3, "P": -0.41}, "mean_basin_volumes_Å3": {"Eu": 18.8, "Os": 18.0, "P": 16.7}}, "ground_state": {"method": "r²SCAN", "program": "our DFT code", "energy_above_hull_meV_per_atom": 8, "magnetic_order": "ferromagnetic"}, "notes_on_the_results": {"notes": ["The remaining notes are on the crystal's structure and ground state.", "The crystal lies 8 meV per atom above another structure of this formula, one from our own calculations in space group Fddd."]}, "run_times": {"this_property": ["Our DFT code, r²SCAN single point with Bader charges (5 atoms, 972 k-points, spin-polarised): 35 s on 4 vCPUs (AMD EPYC)."]}}